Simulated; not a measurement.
{"formula": "Pt2Zn", "space_group": "C2/m", "property": "electric field gradients and quadrupole couplings", "method": {"name": "r²SCAN", "program": "dft", "known_error": "These runs use's own PAW data, which differ from the ground state's."}, "notes": ["The gradients are for atoms at rest. Vzz is the tensor's principal value of largest size. A coupling is the size of eQVzz/h, for the isotope's tabulated quadrupole moment Q (Stone, IAEA, INDC(NDS)-0833, 2021). A site's number counts its element's sites in the structure's order.", "Spin–orbit coupling is left out, which can move the gradients at and beside Pt. In our tests it moved some heavy elements' by next to nothing, and Bi's in Bi₂Se₃ by over half."], "caution": "Some of these results are doubtful; see the notes after them.", "structure": {"cell": {"a": 8.483, "b": 3.917, "c": 5.47, "beta": 104.7}, "sites": [["Pt", "2a", 0, 0, 0], ["Pt", "2c", 0, 0, 0.5], ["Pt", "4i", 0.3283, 0, 0.1773], ["Zn", "4i", 0.3397, 0, 0.6764]], "relaxed_in": "r²SCAN", "starting_structure": "a calculated one from the Alexandria database"}, "values": {"sites": {"Pt1": {"Vzz_1e21_V_per_m2": -5.67, "asymmetry": 0.92, "Vzz_axis": "at 77° to its shortest bond (to Pt)"}, "Pt2": {"Vzz_1e21_V_per_m2": 13.9, "asymmetry": 0.83, "Vzz_axis": "at 49° to its shortest bond (to Zn)"}, "Pt3": {"Vzz_1e21_V_per_m2": 8.59, "asymmetry": 0.44, "Vzz_axis": "at 50° to its shortest bond (to Zn)"}, "Zn": {"Vzz_1e21_V_per_m2": 1.56, "asymmetry": 0.77, "isotope": "67Zn", "quadrupole_coupling_size_MHz": 4.61, "highest_NQR_line_MHz": 1.27}}}, "ground_state": {"method": "r²SCAN", "program": "dft", "energy_above_hull_meV_per_atom": 17, "magnetic_order": "none"}, "notes_on_the_results": {"notes": ["By Löwdin's projections in the DFT code, Pt1's d orbitals hold 9.10 electrons, and dxy + dx²−y² − (dxz + dyz)/2 − dz² is +0.06, with z along the axis of Vzz; Pt2's d orbitals hold 9.19 electrons, and dxy + dx²−y² − (dxz + dyz)/2 − dz² is −0.12, with z along the axis of Vzz; Pt3's d orbitals hold 9.17 electrons, and dxy + dx²−y² − (dxz + dyz)/2 − dz² is −0.08, with z along the axis of Vzz. These counts move charge from anions to cations, so they compare only between sites with like neighbours, and to about 0.03 electron. A positive imbalance makes Vzz more positive, but uneven p orbitals, which aren't counted, often outweigh it.", "The gradient at Pt1, Pt2 and Pt3 is what is left of large parts that cancel.", "At Zn, a coarser mesh of k-points may change the gradient by up to a quarter, or by 0.04 × 10²¹ V/m² where it is small.", "We haven't compared a gradient at Pt1, Pt2 and Pt3 with measurement, so the known error doesn't cover it.", "Where the asymmetry is near 1, Vzz's sign and axis say little.", "The remaining notes are on the crystal's structure and ground state.", "Another structure of this formula, one built by analogy with a form of Pd₂Zn, in space group Pnma, lies 12 meV per atom below the crystal."]}, "run_times": {"this_property": ["r²SCAN single point with electric field gradients (6 atoms, 4,500 k-points): 64 s on 16 vCPUs (Intel Xeon).", "r²SCAN single point with electric field gradients on a coarser k-mesh as a check (6 atoms, 2,160 k-points): 81 s on 4 vCPUs (Intel Xeon).", "r²SCAN single point (6 atoms, 972 k-points): 62 s on 4 vCPUs (Intel Xeon).", "Together these used 27 vCPU-minutes."]}}